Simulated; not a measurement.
{"formula": "C4H7LiO2", "space_group": "P2_1/c", "property": "effective masses", "method": {"name": "r²SCAN+rVV10 without spin–orbit coupling or phonons, as the bare bands' conductivity masses, averaged over each edge's carriers at 300 K", "program": "The DFT code and BoltzTraP2 26.3.1"}, "notes": ["The layers lie in the bc plane.", "A carrier's mass is the harmonic mean over directions.", "The distance to the next band is the least at one k-point, among the states within 0.1 eV of the edge.", "A density-of-states mass gives the effective density of states at 300 K, and can lie under the conductivity mass where a band isn't parabolic.", "Values are capped at 50 mₑ. A heavier mass is only rough, and the interpolation's noise can make it far too light.", "Coordinates of k are in the reciprocal axes of the conventional cell.", "The remaining notes are on the crystal's structure and ground state.", "The gap in r²SCAN+rVV10 is typically 20 to 30% too narrow, by our tests."], "caution": "Some of these results are doubtful; see the notes after them.", "structure": {"cell": {"a": 11.59, "b": 4.889, "c": 8.595, "beta": 86.86}, "sites": [["Li", "4e", 0.0013, 0.0983, 0.3558], ["H", "4e", 0.1633, 0.139, 0.1189], ["H", "4e", 0.2428, 0.2296, 0.9494], ["H", "4e", 0.272, 0.7981, 0.6371], ["H", "4e", 0.3505, 0.7248, 0.462], ["H", "4e", 0.3537, 0.1227, 0.2592], ["H", "4e", 0.4304, 0.2018, 0.0822], ["H", "4e", 0.4668, 0.5932, 0.6874], ["C", "4e", 0.1207, 0.5891, 0.422], ["C", "4e", 0.2097, 0.0528, 0.0153], ["C", "4e", 0.3075, 0.6301, 0.5653], ["C", "4e", 0.3947, 0.0333, 0.1534], ["O", "4e", 0.0713, 0.048, 0.8195], ["O", "4e", 0.0971, 0.6638, 0.9514]], "relaxed_in": "r²SCAN+rVV10", "starting_structure": "one from the Crystallography Open Database, whose cell is measured, but whose atoms' places may be assumed or poorly refined"}, "values": {"electron_mass_mₑ": 3.4, "electron_masses_by_direction_mₑ": {"along b": 2.1, "along c": 2.5, "normal to the bc plane": "over 50"}, "electron_mass_within_layers_mₑ": 2.3, "electron_density_of_states_mass_mₑ": 3.7, "effective_density_of_conduction_states_at_300_K_per_cm3": 1.8e+20, "conduction_bottom_at": "Γ", "distance_to_the_next_conduction_band_eV": 0.19, "hole_mass_mₑ": 30, "hole_masses_by_direction_mₑ": {"along b": 20, "at 4° from c": 21, "at 4° from the normal to the bc plane": "over 50"}, "hole_mass_within_layers_mₑ": 21, "hole_density_of_states_mass_mₑ": 18, "effective_density_of_valence_states_at_300_K_per_cm3": 2e+21, "valence_top_at": "zone-boundary point k = (0.5, 0, 0)", "distance_to_the_next_valence_band_eV": 0.0}, "ground_state": {"method": "r²SCAN+rVV10", "program": "dft", "energy_above_hull_meV_per_atom": 56, "magnetic_order": "none"}, "notes_on_the_results": {"notes": ["The conduction band comes within 0.02 eV of its bottom at the zone-boundary point k = (0.5, 0, 0) too.", "Electrons, whose edge lies at Γ: 2.10 mₑ along b, 2.54 along c and 120 normal to the bc plane, with a harmonic mean of 3.42. Within the layers the mass runs from 2.10 mₑ along b to 2.54 along c, with a harmonic mean of 2.30. Their band comes within 0.02 eV of that edge at the zone-boundary point k = (0.5, 0, 0), where the gap counts as direct. Their density-of-states mass, with all bands and valleys, is 3.69 mₑ. At the edge's own wavevector, the next band lies 0.39 eV higher. Among the states within 0.1 eV of the edge, that vertical distance falls to about 0.19 eV.", "Holes, whose edge lies at the zone-boundary point k = (0.5, 0, 0): 20.4 mₑ along b, 21.3 at 4° from c and 210 at 4° from the normal to the bc plane, with a harmonic mean of 29.8. Within the layers the mass runs from 20.4 mₑ along b to 21.4 along c, with a harmonic mean of 20.9. Their density-of-states mass, with all bands and valleys, is 18.4 mₑ. At the edge's own wavevector, the next band lies 0.09 eV lower. Among the states within 0.1 eV of the edge, that vertical distance falls to zero.", "HSE06 puts the valence top at Γ, so the holes' masses may differ from these.", "The remaining notes are on the crystal's structure and ground state.", "Its volume ends 9% smaller than in the measured structure from which it began. The calculation leaves out thermal and zero-point expansion."], "on_the_method": {"known_error": "We have no test on bands as narrow as its electrons' and holes', whose masses depend strongly on the functional, and whose real carriers often hop as small polarons."}}, "run_times": {"this_property": ["r²SCAN+rVV10 single point with band energies, 6 runs (56 atoms, 24 k-points): from 8 s (bands at 5 k-points) to 32 s (bands at 320 k-points) on 16 vCPUs (AMD EPYC), summing to 2.1 min.", "BoltzTraP2, band interpolation and Boltzmann transport (56 atoms, 11 bands, 342 irreducible k-points): 18 s on 4 vCPUs (AMD EPYC).", "Together these used 35 vCPU-minutes."]}}